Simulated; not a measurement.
{"formula": "C16H16Se2", "space_group": "P2_1/c", "property": "Bader charges", "method": {"name": "r²SCAN+rVV10, with Bader's analysis of the density", "program": "our DFT code", "known_error": "In our tests on over 100 crystals, our DFT code's and VASP's mean charges of an element differed by 0.01 e in the median, and by about 0.3 e at most, in perchlorates, where our DFT code's match a calculation with all the electrons."}, "notes": ["Sites are numbered by element in the order of the structure's list, and are given only where an element's atoms differ by 0.05 e or more.", "A Bader charge is not an oxidation state: in a salt it's usually smaller, and in an alloy it also counts how the atoms share the space.", "Our own script averages the atoms' charges, and gives any maximum of the density on a bond between two like atoms of a non-metal or metalloid to those atoms.", "The remaining notes are on the crystal's structure and ground state.", "In a crystal of molecules, the gap in r²SCAN+rVV10 was typically 35 to 45% narrower than by G₀W₀ in our tests."], "structure": {"cell": {"a": 8.052, "b": 4.727, "c": 16.842, "beta": 97.28}, "sites": [["C", "4e", 0.0396, 0.249, 0.1294], ["C", "4e", 0.1787, 0.0448, 0.1242], ["C", "4e", 0.1825, 0.1439, 0.9769], ["C", "4e", 0.2443, 0.5147, 0.5524], ["C", "4e", 0.2451, 0.5944, 0.6943], ["C", "4e", 0.3728, 0.7096, 0.1948], ["C", "4e", 0.375, 0.7106, 0.5541], ["C", "4e", 0.4386, 0.6509, 0.1241], ["H", "4e", 0.0305, 0.086, 0.5841], ["H", "4e", 0.0522, 0.1495, 0.688], ["H", "4e", 0.0549, 0.22, 0.9773], ["H", "4e", 0.1957, 0.5415, 0.7496], ["H", "4e", 0.26, 0.1699, 0.47], ["H", "4e", 0.422, 0.6046, 0.25], ["H", "4e", 0.426, 0.754, 0.4987], ["H", "4e", 0.461, -0.0025, 0.3762], ["Se", "4e", 0.1808, 0.5559, 0.3748]], "relaxed_in": "r²SCAN+rVV10", "starting_structure": "a measured one from the Crystallography Open Database"}, "values": {"mean_charges_e": {"C": -0.07, "H": 0.05, "Se": 0.14}, "charges_of_unlike_sites_e": {"C1": -0.16, "C2": -0.01, "C3": -0.18, "C4": -0.03, "C5": -0.05, "C6": -0.04, "C7": -0.06, "C8": -0.05}, "mean_basin_volumes_Å3": {"C": 10.2, "H": 5.9, "Se": 30.0}}, "ground_state": {"method": "r²SCAN+rVV10", "program": "our DFT code", "energy_above_hull_meV_per_atom": 149, "magnetic_order": "none"}, "notes_on_the_results": {"notes": ["The remaining notes are on the crystal's structure and ground state.", "Its volume ends 6% smaller than in the measured structure from which it began. The calculation leaves out thermal and zero-point expansion."]}, "run_times": {"this_property": ["Our DFT code, r²SCAN+rVV10 single point with Bader charges (68 atoms, 70 k-points): 63 s on 16 vCPUs (Intel Xeon)."]}}